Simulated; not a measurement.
{"material": "amorphous SiO₂/largely crystalline HfO₂ with an oxide layer of 50% In and 50% Nd", "family": "dipole layers between amorphous silica and largely crystalline hafnia", "design": {"dopant": "Nd", "codopant": "In", "share": 50}, "added_cations_1e14_per_cm2": {"In": 3.63, "Nd": 3.63}, "method": "Learned potentials made this structure. NEP89 quenched the two films, and PET-MAD relaxed them, and then, with every mass set to 25 u, melted the middle of the stack at 5000 K, held it at 3200 K for 4.5 ps, cooled it to 1400 K in 9 ps and then to 100 K, and relaxed it. r²SCAN in our DFT code at 500 eV (PAW, Γ point, dipole correction) then relaxed it for up to 12 steps, towards 0.12 eV/Å. Atoms tagged 0 stayed where the potentials put them, and those tagged 2 moved as one body. The undoped stacks' and crystalline oxides' values were calculated beforehand in our DFT code, with the same PAW files. A threshold shift is the vacuum step of a blank, which is the same stack with a layer of HfO₂, less this stack's. The learned potential is poor for open 4f shells, so it melted La in place of Nd, and only the DFT relaxation tells the two apart. There Nd is trivalent, with its 4f electrons held in the core, so their levels are left out of the gap.", "check_against_measurements": "This method missed its check: for six elements, differences between mean shifts were 0.32 V off, where 0.25 was allowed and predicting no change gives 0.44. That supports a large change's direction, and not its size. The other quantities are unchecked. No measured shift was compared for In. No measured shift was compared for Nd.", "limits": "There is no silicon channel, gate metal or fixed charge, and the layer was put at the interface by hand. The potentials have no explicit long-range electrostatics. PET-MAD's energies favour large dipoles more than r²SCAN's do, so it probably exaggerates differences between layers. The slab's free faces can set its gap. The melt's height is fixed by an assumed volume for each oxide, which the added thickness mostly repeats.", "note": "This is one small glass. Its step scatters from glass to glass by 0.6 to 1.2 V, depending on the layer, so only the mean of many is a prediction. A state's shares are as our DFT code divides it among the atoms, and another division would give other shares.", "caution": "Some of these results are doubtful; see the notes after them.", "zero_of_the_shifts": "The blank only adds HfO₂ to HfO₂, which should shift nothing, yet its vacuum step lies 0.26 ± 0.05 V from that of the stack with no layer, for an unknown cause. So the zero of these shifts is unsure by about that much, and those from the blank were mostly more negative than the measured ones.", "threshold_shift_of_all_cells_V": {"mean": -0.443, "standard_error": 0.072, "cells": 127, "mean_from_the_stack_with_no_layer": -0.181}, "r2SCAN": {"vacuum_step_hafnia_less_silica_eV": 0.432, "slab_gap_eV": 2.745, "highest_filled_state_shares": {"Si": 0.0, "O": 0.95, "Hf": 0.04, "In": 0.01, "Nd": 0.0}, "lowest_empty_state_shares": {"Si": 0.04, "O": 0.51, "Hf": 0.05, "In": 0.39, "Nd": 0.01}, "threshold_shift_V": -0.828, "largest_force_left_eV_per_angstrom": 0.088, "dopants": {"In": {"effective_coordination_number": 4.87, "oxygen_bond_angstrom": 2.147, "share_of_its_oxygens_on_Si": 0.6, "share_of_its_oxygens_on_Hf": 0.5}, "Nd": {"effective_coordination_number": 6.23, "oxygen_bond_angstrom": 2.438, "share_of_its_oxygens_on_Si": 0.52, "share_of_its_oxygens_on_Hf": 0.64}}, "Si_O_Si_bridges": 39, "oxygens_on_one_Si": 18, "O_O_bonds": 0}, "structure_from_the_learned_potentials": {"cell_angstrom": [10.5, 10.5, 30.0], "elements": "Si O O Si Si Si Si O O Si Si O Si O O O O O O Si O O Si O O O O Si O Si O Si O O O O O O Si O O O Si O Si O Si Si O Si O Si Si O O Si O O O O O O O Si O Si O O O O O O O O O O Hf O O O O O O Hf Hf O Hf Hf Hf Hf O Hf O O Hf Hf Hf O O O O O O Hf Hf O O O O O O O Hf O O Hf O O O O O Hf O Hf O O O O O O O Hf O Hf O Hf Hf O O O Hf O Hf Hf O In O O O Nd In In O Nd O O O O In Nd O O O Nd", "tags": "11100111110010101000110110011010100010101011100001110010100110110111010111121121121111111211121121112122112111212211122121112212122112112111221111111111111111111111", "positions_angstrom": [[5.958, 8.067, 14.365], [4.724, 4.997, 10.565], [2.234, 10.234, 10.799], [3.596, 3.694, 6.532], [5.059, 10.08, 8.352], [0.639, 5.065, 12.579], [5.144, 5.269, 15.123], [9.788, 4.141, 12.721], [8.034, 1.133, 15.188], [9.27, 8.835, 12.568], [6.963, 6.134, 8.12], [6.933, 4.547, 8.41], [0.752, 9.634, 10.53], [4.485, 0.013, 5.142], [8.405, 3.612, 10.504], [4.47, 0.942, 7.656], [4.409, 10.458, 12.328], [0.477, 1.61, 7.799], [4.698, 9.013, 7.204], [1.615, 8.083, 6.991], [6.019, 6.69, 15.419], [10.013, 6.006, 9.29], [4.222, 6.594, 6.485], [0.171, 9.624, 12.076], [0.87, 1.999, 11.049], [10.227, 4.294, 7.141], [6.672, 10.283, 8.519], [3.698, 9.528, 11.215], [1.797, 4.294, 11.755], [5.058, 1.201, 6.139], [3.936, 5.159, 16.182], [3.952, 9.093, 5.741], [10.182, 10.459, 9.654], [4.401, 7.62, 5.204], [2.312, 8.982, 5.782], [0.42, 6.954, 6.919], [4.607, 5.12, 13.646], [8.428, 6.353, 7.417], [4.521, 3.712, 9.62], [5.656, 6.439, 7.228], [3.335, 8.064, 11.836], [4.059, 3.789, 8.08], [8.522, 1.069, 13.627], [3.393, 2.808, 10.438], [7.338, 3.294, 9.33], [4.502, 2.638, 5.688], [7.608, 0.792, 7.62], [0.862, 3.185, 7.616], [8.03, 2.126, 8.491], [10.16, 7.079, 10.468], [8.306, 10.108, 12.924], [1.775, 3.187, 10.531], [9.959, 5.845, 7.658], [2.048, 3.235, 6.516], [0.813, 8.116, 10.011], [10.395, 0.1, 8.053], [6.878, 6.9, 9.541], [1.39, 3.783, 9.043], [3.802, 5.15, 5.884], [4.492, 9.582, 9.788], [1.598, 3.813, 16.627], [8.996, 0.065, 7.191], [0.272, 6.351, 11.729], [8.318, 3.74, 12.124], [0.916, 9.347, 7.792], [3.048, 4.25, 17.172], [5.879, 2.786, 9.917], [7.079, 4.72, 12.417], [6.688, 1.162, 6.304], [7.813, 2.287, 12.763], [2.917, 7.122, 7.4], [9.619, 7.943, 13.852], [3.926, 1.88, 20.767], [9.406, 1.999, 20.272], [2.947, 1.927, 13.588], [6.861, 0.306, 24.858], [10.283, 6.734, 15.359], [3.912, 2.935, 17.744], [8.791, 6.083, 23.218], [10.4, 0.294, 16.44], [1.555, 3.625, 20.264], [10.055, 4.042, 22.477], [4.069, 5.494, 20.447], [10.25, 0.695, 18.821], [2.885, 7.057, 19.478], [1.467, 7.82, 15.647], [3.48, 1.296, 18.885], [9.321, 7.484, 18.789], [0.36, 2.411, 21.565], [5.389, 5.883, 23.728], [9.178, 9.987, 20.229], [5.771, 2.336, 21.778], [4.833, 7.069, 18.701], [3.702, 9.474, 23.686], [7.188, 10.214, 19.828], [10.436, 5.963, 21.785], [7.728, 7.661, 22.512], [6.746, 1.771, 20.021], [1.753, 0.707, 18.125], [6.65, 9.213, 15.288], [6.774, 4.884, 24.702], [0.836, 6.577, 19.818], [0.494, 7.584, 22.982], [5.621, 9.925, 23.668], [6.024, 6.166, 20.059], [7.482, 8.901, 18.252], [7.535, 2.749, 22.768], [6.371, 6.161, 22.033], [9.279, 7.546, 20.97], [3.206, 8.074, 21.15], [2.113, 2.546, 22.603], [6.738, 8.348, 20.763], [2.866, 0.618, 22.43], [6.187, 7.953, 23.838], [8.68, 7.54, 16.364], [3.938, 0.287, 14.33], [6.528, 4.202, 20.27], [6.507, 0.338, 22.051], [4.747, 4.17, 22.705], [10.142, 6.014, 17.52], [3.635, 6.614, 24.23], [3.051, 4.204, 21.618], [9.474, 4.806, 19.987], [1.648, 9.637, 16.701], [8.67, 9.34, 23.129], [10.014, 0.874, 22.573], [2.728, 8.513, 18.064], [9.026, 2.47, 24.807], [2.009, 9.943, 14.181], [1.962, 5.709, 22.195], [4.582, 1.36, 23.254], [0.604, 4.607, 18.703], [9.175, 5.011, 15.331], [8.304, 0.998, 23.688], [7.885, 3.677, 17.476], [10.292, 9.415, 21.926], [8.428, 4.125, 23.903], [10.453, 9.011, 18.153], [5.102, 0.167, 18.674], [1.332, 0.694, 20.658], [2.585, 7.741, 22.986], [1.58, 9.673, 22.734], [8.134, 3.311, 19.453], [7.749, 5.551, 16.622], [8.22, 0.83, 18.057], [2.44, 7.857, 13.721], [4.368, 8.494, 14.543], [1.153, 5.758, 13.961], [10.082, 1.474, 13.773], [10.149, 2.727, 15.873], [6.165, 6.325, 11.359], [8.47, 9.738, 16.482], [8.947, 7.961, 11.199], [4.886, 3.044, 12.666], [6.31, 4.287, 15.67], [7.533, 6.226, 18.556], [3.541, 10.492, 16.329], [6.425, 7.684, 12.897], [1.307, 0.975, 12.781], [5.042, 8.733, 17.266], [2.56, 5.281, 18.326], [10.281, 2.786, 18.164], [5.328, 1.716, 14.619], [6.31, 2.046, 16.646]]}, "structure_after_r2SCAN": {"cell_angstrom": [10.5, 10.5, 30.0], "elements": "Si O O Si Si Si Si O O Si Si O Si O O O O O O Si O O Si O O O O Si O Si O Si O O O O O O Si O O O Si O Si O Si Si O Si O Si Si O O Si O O O O O O O Si O Si O O O O O O O O O O Hf O O O O O O Hf Hf O Hf Hf Hf Hf O Hf O O Hf Hf Hf O O O O O O Hf Hf O O O O O O O Hf O O Hf O O O O O Hf O Hf O O O O O O O Hf O Hf O Hf Hf O O O Hf O Hf Hf O In O O O Nd In In O Nd O O O O In Nd O O O Nd", "tags": "11100111110010101000110110011010100010101011100001110010100110110111010111121121121111111211121121112122112111212211122121112212122112112111221111111111111111111111", "positions_angstrom": [[5.918, 8.165, 14.242], [4.693, 5.04, 10.491], [2.246, 10.261, 10.733], [3.596, 3.694, 6.532], [5.059, 10.08, 8.352], [0.593, 5.083, 12.532], [5.073, 5.343, 14.886], [9.783, 4.11, 12.686], [8.001, 1.228, 15.081], [9.245, 8.92, 12.495], [6.963, 6.134, 8.12], [6.933, 4.547, 8.41], [0.768, 9.649, 10.524], [4.485, 0.013, 5.142], [8.449, 3.642, 10.448], [4.47, 0.942, 7.656], [4.407, 10.506, 12.266], [0.477, 1.61, 7.799], [4.698, 9.013, 7.204], [1.615, 8.083, 6.991], [5.942, 6.756, 15.244], [10.02, 6.031, 9.278], [4.222, 6.594, 6.485], [0.195, 9.671, 12.069], [0.883, 2.009, 11.018], [10.227, 4.294, 7.141], [6.672, 10.283, 8.519], [3.692, 9.559, 11.179], [1.755, 4.371, 11.674], [5.058, 1.201, 6.139], [3.738, 5.214, 15.768], [3.952, 9.093, 5.741], [10.183, 10.46, 9.647], [4.401, 7.62, 5.204], [2.312, 8.982, 5.782], [0.42, 6.954, 6.919], [4.684, 5.218, 13.357], [8.428, 6.353, 7.417], [4.518, 3.727, 9.609], [5.656, 6.439, 7.228], [3.308, 8.107, 11.812], [4.059, 3.789, 8.08], [8.485, 1.144, 13.528], [3.404, 2.831, 10.451], [7.345, 3.303, 9.325], [4.502, 2.638, 5.688], [7.608, 0.792, 7.62], [0.862, 3.185, 7.616], [8.03, 2.126, 8.491], [10.12, 7.123, 10.446], [8.281, 10.199, 12.807], [1.782, 3.208, 10.526], [9.959, 5.845, 7.658], [2.048, 3.235, 6.516], [0.826, 8.12, 10.031], [10.395, 0.1, 8.053], [6.876, 6.891, 9.537], [1.39, 3.783, 9.043], [3.802, 5.15, 5.884], [4.496, 9.563, 9.765], [1.545, 3.753, 16.44], [8.996, 0.065, 7.191], [0.098, 6.36, 11.738], [8.32, 3.78, 12.059], [0.916, 9.347, 7.792], [3.005, 4.282, 16.859], [5.885, 2.814, 9.945], [7.097, 4.772, 12.335], [6.688, 1.162, 6.304], [7.755, 2.333, 12.649], [2.917, 7.122, 7.4], [9.555, 8.041, 13.784], [3.924, 1.73, 20.433], [9.363, 2.092, 20.086], [2.992, 2.025, 13.471], [6.888, 0.358, 24.589], [10.259, 6.76, 15.244], [3.97, 3.03, 17.413], [8.818, 6.135, 22.949], [10.395, 0.41, 16.282], [1.608, 3.637, 19.998], [10.082, 4.094, 22.208], [4.079, 5.541, 20.176], [10.24, 0.763, 18.656], [2.917, 7.112, 19.176], [1.424, 7.899, 15.503], [3.564, 1.329, 18.466], [9.385, 7.441, 18.566], [0.364, 2.463, 21.332], [5.416, 5.935, 23.459], [9.124, 10.06, 19.986], [5.79, 2.4, 21.514], [4.849, 7.072, 18.372], [3.729, 9.526, 23.417], [7.161, 10.288, 19.586], [10.456, 6.03, 21.549], [7.755, 7.713, 22.243], [6.749, 1.874, 19.766], [1.753, 0.782, 17.96], [6.637, 9.294, 15.151], [6.801, 4.936, 24.433], [0.876, 6.635, 19.556], [0.521, 7.636, 22.713], [5.648, 9.977, 23.399], [6.026, 6.241, 19.808], [7.386, 8.953, 18.019], [7.562, 2.801, 22.499], [6.41, 6.198, 21.772], [9.306, 7.605, 20.704], [3.262, 8.089, 20.872], [2.14, 2.598, 22.334], [6.718, 8.381, 20.512], [2.893, 0.67, 22.162], [6.214, 8.006, 23.569], [8.627, 7.536, 16.228], [3.974, 0.421, 14.253], [6.544, 4.285, 20.014], [6.534, 0.39, 21.782], [4.774, 4.222, 22.436], [10.28, 6.071, 17.274], [3.662, 6.666, 23.961], [3.068, 4.278, 21.366], [9.506, 4.918, 19.723], [1.636, 9.768, 16.509], [8.697, 9.392, 22.86], [10.041, 0.926, 22.304], [2.78, 8.641, 17.838], [9.053, 2.522, 24.538], [2.014, 10.079, 14.207], [1.989, 5.761, 21.926], [4.609, 1.412, 22.985], [0.656, 4.629, 18.479], [9.089, 5.06, 15.158], [8.33, 1.051, 23.42], [7.88, 3.693, 17.193], [10.323, 9.503, 21.634], [8.455, 4.178, 23.634], [10.411, 9.052, 17.903], [5.28, 0.304, 18.302], [1.117, 0.642, 20.396], [2.612, 7.794, 22.717], [1.607, 9.725, 22.465], [8.157, 3.395, 19.208], [7.634, 5.604, 16.399], [8.193, 0.902, 17.851], [2.427, 7.95, 13.672], [4.338, 8.608, 14.496], [1.119, 5.753, 13.907], [10.037, 1.567, 13.692], [9.951, 2.824, 15.763], [6.075, 6.35, 11.351], [8.49, 9.772, 16.356], [8.933, 8.08, 11.108], [4.95, 3.073, 12.557], [6.163, 4.34, 15.529], [7.57, 6.232, 18.332], [3.607, 10.722, 16.274], [6.369, 7.803, 12.771], [1.291, 1.058, 12.786], [5.095, 8.839, 17.075], [2.589, 5.322, 18.031], [10.218, 2.86, 18.001], [5.384, 1.797, 14.45], [6.321, 2.084, 16.526]]}, "notes_on_the_results": {"known_limit": "Where our DFT code holds a lanthanide's 4f shell in the core, it uses pslibrary's PAW files with an added f projector. That projector was set by agreement with VASP, so a repeat in VASP isn't wholly independent. "}, "run_times": ["melt and quench of 2 cells with the learned potential PET-MAD, 64 runs (164 atoms): 2,757 to 4,960 s each on 4 vCPUs (AMD EPYC, Intel Xeon).", "r²SCAN relaxation in our DFT code, 127 runs (164 atoms): 118 to 1,465 s each on 16 vCPUs (AMD EPYC, Intel Xeon).", "HSE06 single point in our DFT code, 4 runs (164 atoms): 840 to 1,235 s each on 16 vCPUs (Intel Xeon)."]}